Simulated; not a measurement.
{"formula": "YP5", "space_group": "P2_1/m", "property": "vacancy", "of": {"defect": "P vacancy", "site": ["P", "4f", 0.2881, 0.5287, 0.4035], "charge": 0}, "method": {"name": "r²SCAN supercell, relaxed in a fixed cell", "program": "dft", "known_error": "In 25 pure metals the vacancy's energy was 0.3 eV from the measured one on average and up to 1.1 eV off, and five vacancies other than O's in compounds with a gap were 0.2 to 1.1 eV too low; no alloy or metallic compound was checked, and of magnetic compounds only two oxides, whose O vacancies were 0.3 and 0.9 eV too high."}, "notes": ["It is in a supercell of 72 atoms that repeats every 11.4 Å.", "In the compound the chemical potential of P is at most its element's, and wherever it is lower, the vacancy costs less by as much.", "This functional tends to spread electrons that may really be localised, with a distortion and a deep level, and no starting structure was made to localise a single one.", "Only the neutral defect was calculated, though in a crystal with a gap a charged one may cost less.", "An element's sites are numbered in the order in which the structure lists them."], "caution": "Some of these results are doubtful; see the notes after them.", "values": {"formation_energy_with_its_atom_put_in_its_element_eV": 1.56, "the_same_with_no_atom_moved_eV": 2.31, "element_as": "black P (space group Cmce; measured enthalpies usually start from red P or else from white P, which lies higher)", "change_of_net_moment_muB": null}, "structure": {"cell": {"a": 4.97, "b": 9.419, "c": 5.367, "beta": 102.24}, "sites": [["Y", "2e", 0.003, 0.25, 0.3475], ["P", "2e", 0.2809, 0.25, 0.8936], ["P", "4f", 0.2881, 0.5287, 0.4035], ["P", "4f", 0.3847, 0.5919, 0.0456]], "relaxed_in": "r²SCAN", "starting_structure": "a calculated one from the Materials Project"}, "ground_state": {"method": "r²SCAN", "program": "dft", "energy_above_hull_meV_per_atom": 0, "magnetic_order": "none"}, "notes_on_the_results": {"notes": ["Of the sites that DFT relaxed, the cheapest is P2.", "Relaxing moves the nearest atoms: 2 P by 0.03 to 0.57 Å inwards. The only distance that shortens by 0.4 Å or more, to under 3.6 Å, is P–P, from 3.26 to 2.31 Å.", "It has no moment in this cell, where both spins share an odd number of electrons equally, though a lone vacancy would have at least one unpaired. The crystal's gap in r²SCAN is 0.33 eV, and the vacancy leaves 1.0 electrons in the conduction band or near it. Electrons or holes crowd the band of so small a cell, and an estimate of that, 0.31 eV, has been taken off the energy. Even so, the vacancy's energy can lie 0.5 eV from a lone one's.", "A learned potential (PET-OMat) gave DFT its first guesses, and found no other low minimum by pushing the atoms around this vacancy. From the undistorted crystal, DFT reached the same energy. Also relaxed: P3 from a pushed guess, at the same energy (its largest move is P's 1.60 Å, its shortest new contact is P–P at 2.22 Å and its highest filled level lies about 0.6 eV above the valence band); P3 from the undistorted crystal, 0.60 eV higher (its largest move is P's 1.45 Å, its shortest new contact is P–P at 2.19 Å and its highest filled level lies about 0.7 eV above the valence band); P1 from a pushed guess, 0.65 eV higher (its largest move is P's 0.45 Å and its highest filled level lies about 0.1 eV above the valence band); P1 from its first guess, 0.68 eV higher; P3 from its first guess, 0.88 eV higher.", "The remaining notes are on the crystal's structure and ground state.", "In r²SCAN, a gap as narrow as this crystal's is often half the real one, or less."]}, "run_times": {"this_property": ["The learned potential PET-OMat, relaxations of a supercell with a vacancy (71 atoms, 3 defect positions): 47 s on 16 vCPUs (AMD EPYC).", "r²SCAN relaxation in a fixed cell, 11 runs (8 k-points): from 26 s (71 atoms, 7 steps) to 1.7 min (71 atoms, 23 steps) on 16 vCPUs (AMD EPYC), summing to 9.6 min.", "r²SCAN single point, 19 runs (71 atoms): from 15 s (8 k-points, spin-polarised) to 50 s (30 k-points) on 16 vCPUs (AMD EPYC), summing to 11 min.", "r²SCAN single point, 2 runs (12 atoms): 10 s (48 k-points) and 12 s (180 k-points) on 4 vCPUs (AMD EPYC).", "Together these used 5.7 vCPU-hours.", "Its runs, timed or not, include those on the perfect crystal, but not any shared ones behind its element's energy."]}}